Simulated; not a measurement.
{"step": "WH2Cp2* → WH2(cyclo[CCHCHCHCH])(Cp)* + H*", "abbreviations": {"Cp": "cyclopentadienyl, C5H5"}, "face": "W(110)", "about": "Part of a network of reactions for the thermal atomic layer deposition of W on itself. The slab was cut from the crystal at rev-vdW-DF2's lattice (a = 3.172 Å), and is 6.7 Å thick, with its lowest 50% of atoms held. In rev-vdW-DF2's tests of this slab with Cl, CO and an adatom, a finer k-mesh than the energies' moved an energy of adsorption by up to 0.04 eV (2.1%), a wider cell (where the site was the same) by 0.010 eV (0.5%), and more held layers by 0.02 eV (0.8%), where the percentages are of those energies' mean size.", "method": "Plane-wave PAW DFT in our DFT code. rev-vdW-DF2 made the structures and vibrations, from starts that learned potentials proposed, and r²SCAN+rVV10, optB88-vdW and RPBE are single points on those structures. optB88-vdW is close kin to rev-vdW-DF2, so their agreement shows little, and RPBE has no dispersion, so it binds large fragments too weakly. A star marks what is adsorbed. Each fragment is alone in its cell on a clean face, where a film that grows is crowded and rough. Energies are electronic, with no zero-point energy unless they say so. The slab is W100, with its lowest 50 atoms held, in a cell of 1.78 nm² by 25 Å, with a dipole correction. Its k-mesh is 2×2 shifted for structures and 3×3 shifted for energies, which are extrapolated from a Gaussian smearing of 0.2 eV. Each energy had a search for lower electronic states. rev-vdW-DF2's also tested for a magnet, and the other methods have spin only where it found one. Wavenumbers are with the slab held still, so by the reduced mass the stretch of a bond to one of its atoms is too low, by up to about half where that atom is much the lighter. Reactants and products are each at their lowest found, and apart, from runs that aren't among those timed here. For a metal complex that any cycle doses, a whole silane, H2, O2, O3 and N2O, that is only among the forms in which it lands from the gas. Free molecules and solids were relaxed in rev-vdW-DF2 too, in cells and meshes of their own, and each method has one cutoff for them and the slab. Atoms count as bonded within 1.22 times the sum of their covalent radii plus 0.1 Å, and hollows of different stacking aren't told apart.", "search": "The learned potential PET-MAD began 18 scans and 40 guesses with the bonds half made, and refined the lowest, which it also tried at 24 other places. Another learned potential climbed from 32 copies of the lowest tops. DFT tried 3 of the lowest paths, and a lower one may exist. Moves between sites and conformers are taken to be faster than the step. One calculator jumped between all these structures, which is the likely cause of any warning on its trajectory's energy.", "known_errors": ["Against 15 barriers of small molecules on Ru, Rh, Ir and NiAl, derived from measurements (three are those of functionals that match molecular beams, one of them RPBE), the mean absolute error was 0.41 eV (46% of the mean size) in rev-vdW-DF2, 0.50 (55%) in r²SCAN+rVV10, 0.35 (39%) in optB88-vdW and 0.16 (18%) in RPBE. On average rev-vdW-DF2 put the 7 from the gas 0.56 eV (77%) too low, the 5 splittings on the surface 0.29 eV (31%) too low and the 3 recombinations 0.28 eV (22%) too high. In rev-vdW-DF2, 29 differences between them of over 0.2 eV (0.87 on average) were 58% off, and 86% had the right sign. So rev-vdW-DF2 missed our pass mark (0.2 eV and 25%, with differences under 50% off and 85% right in sign). RPBE met it. Trends between faces are barely tested. No measured case had a halogen, a precursor or a large ligand, or was on Mo or a silicide.", "In all 26 whole reactions that were checked against tabulated enthalpies (of metal halides, carbonyls and RuO₄), all four methods put the way from the gaseous precursor to the film too far uphill, by a mean 1.6 to 1.9 eV a molecule (47% to 57% of the mean size). Their spread doesn't show this error, and how it's shared among the steps is unknown.", "A random 162 steps were searched again on PET-MAD alone, about three times as hard and from another seed. In rev-vdW-DF2 its top was over 0.1 eV lower (about 14% of a typical barrier) in 24, and that much higher in 11. Only 10 of the lower ones were converged saddles that lead to the products, and those were at most 0.5 eV lower.", "As a test of the program alone, VASP made r²SCAN+rVV10 single points on the same structures for 1099 steps of smaller fragments without spin. Its barriers differed from our DFT code's by a mean 0.004 eV (0.6% of their mean size), and by at most 0.03."], "outcome": "The top is a saddle that was converged on DFT's forces, with a negative curvature along its mode. DFT relaxations from its two sides gave the structures before and after it. Those could stop at 0.05 eV/Å, so either may be a shelf and no true minimum.", "top_above_the_reactants_eV": {"rev-vdW-DF2": 0.75, "r²SCAN+rVV10": 0.83, "optB88-vdW": 0.79, "RPBE": 0.8, "range": "0.08 eV, 10% of their mean size (0.08 eV without RPBE)"}, "top_above_the_free_molecule_eV": {"rev-vdW-DF2": -4.26, "r²SCAN+rVV10": -4.7, "optB88-vdW": -4.01, "RPBE": -2.02, "range": "2.68 eV, 72% of their mean size (0.69 eV without RPBE)", "signs": "agree"}, "reaction_energy_eV": {"rev-vdW-DF2": -0.81, "r²SCAN+rVV10": -0.9, "optB88-vdW": -0.81, "RPBE": -0.84, "range": "0.09 eV, 11% of their mean size (0.09 eV without RPBE)", "signs": "agree"}, "rates": {"about": "By transition-state theory, at kT/h over the highest in free energy of the top and the two sides, with no tunnelling, diffusion or count of equivalent paths. Where two fragments meet, a constant is per site, and is to be multiplied by both coverages. The adsorbate's atoms vibrate harmonically on a rigid slab, with imaginary modes and those under 50 cm⁻¹ raised to that, which understates the entropy of what is loosely bound.", "°C": [200, 300, 400], "forward": {"rev-vdW-DF2_zero_point_change_to_the_top_eV": -0.16, "rev-vdW-DF2_prefactor_over_the_top_at_300_°C_per_s": "1.5e+13", "log10_rate_constant_per_s": {"rev-vdW-DF2": [6.8, 8.0, 8.8], "r²SCAN+rVV10": [6.0, 7.3, 8.3], "optB88-vdW": [6.4, 7.7, 8.6], "RPBE": [6.3, 7.6, 8.5], "range": [0.8, 0.7, 0.5], "range_without_RPBE": [0.8, 0.7, 0.5]}}, "backward": {"rev-vdW-DF2_zero_point_change_to_the_top_eV": -0.09, "rev-vdW-DF2_prefactor_over_the_top_at_300_°C_per_s": "1.1e+13", "log10_rate_constant_per_s": {"rev-vdW-DF2": [-2.7, 0.1, 2.1], "r²SCAN+rVV10": [-4.5, -1.4, 0.8], "optB88-vdW": [-3.1, -0.2, 1.9], "RPBE": [-3.5, -0.5, 1.5], "range": [1.8, 1.5, 1.3], "range_without_RPBE": [1.8, 1.5, 1.3]}}, "from_the_gas": {"about": "Of an ideal gas that is trapped at every collision, and then either leaves or takes this step, on 15 sites a nm².", "collisions_per_site_and_s_at_10_Pa": [4500.0, 4100.0, 3800.0], "log10_chance_per_collision": {"rev-vdW-DF2": [0.0, 0.0, 0.0], "r²SCAN+rVV10": [0.0, 0.0, 0.0], "optB88-vdW": [0.0, 0.0, 0.0], "RPBE": [0.0, 0.0, 0.0], "range": [0.0, 0.0, 0.0], "range_without_RPBE": [0.0, 0.0, 0.0]}}}, "in_rev-vdW-DF2": {"apart": {"WH2Cp2*": "W to 4 W; C to 3 W; C to 1 W (×3); C to 2 W; H to 1 W (×2)", "WH2(cyclo[CCHCHCHCH])(Cp)*": "W to 4 W; C to 1 W (×3); C to 2 W (×2); H to 1 W (×2)", "H*": "H to 3 W"}, "along_the_path": {"before": {"eV_against_the_top_on_the_structures_mesh": -0.77, "parting_C14–H15_Å": 1.12, "bonded": "W to 4 W; C to 1 W (×3); C to 3 W; C to 2 W; H to 1 W (×2)"}, "top": {"eV_against_the_top_on_the_structures_mesh": 0.0, "parting_C14–H15_Å": 1.69, "bonded": "W to 4 W; C to 1 W (×4); C to 3 W; H to 1 W (×3)"}, "after": {"eV_against_the_top_on_the_structures_mesh": -0.97, "parting_C14–H15_Å": 2.72, "bonded": "W to 4 W; C to 1 W (×4); C to 3 W; H to 3 W; H to 1 W (×2)"}}, "at_the_top": {"bonds_to_the_slab_Å": {"W1–W(s)": [2.57, 2.79, 3.03, 3.07], "C12–W(s)": [2.2], "C14–W(s)": [2.15, 2.37, 2.4], "H15–W(s)": [1.82], "C16–W(s)": [2.16], "C18–W(s)": [2.59], "C20–W(s)": [2.33], "H22–W(s)": [1.92], "H23–W(s)": [1.94]}, "own_bonds_Å": {"W1–C2": 2.35, "W1–C4": 2.35, "C2–C4": 1.43, "W1–C6": 2.37, "C4–C6": 1.43, "W1–C8": 2.38, "C6–C8": 1.43, "W1–C10": 2.38, "C2–C10": 1.42, "C8–C10": 1.42, "W1–C12": 2.32, "C12–C14": 1.57, "C14–C16": 1.48, "C16–C18": 1.45, "C12–C20": 1.51, "C18–C20": 1.45, "W1–H22": 1.83, "W1–H23": 1.83}, "bader_charge_e": -1.53, "bader_charges_e": {"W1": 1.02, "C2": -0.13, "C4": -0.14, "C6": -0.13, "C8": -0.12, "C10": -0.13, "C12": -0.42, "C14": -0.51, "C16": -0.22, "C18": -0.17, "C20": -0.22}, "work_function_eV": {"clean": 5.04, "with_it": 4.11}, "d_band_centre_of_the_bonded_atoms_when_clean_eV": 0.01, "largest_move_of_a_slab_atom_Å": 0.15, "wavenumbers_cm-1": "1045i 47 51 80 104 114 146 167 187 215 264 302 313 323 333 361 417 456 574 582 592 642 645 683 693 721 759 793 801 808 813 823 827 860 879 897 920 951 983 989 995 1003 1038 1042 1043 1049 1106 1130 1180 1184 1239 1247 1288 1343 1354 1355 1403 1413 1500 1631 2846 3052 3075 3090 3122 3129 3133 3150 3155", "structure_Å": "W1 0.00 0.00 2.14; C2 -1.27 0.07 4.12; H3 -1.87 0.95 4.36; C4 -1.71 -1.05 3.36; H5 -2.71 -1.20 2.96; C6 -0.63 -1.98 3.28; H7 -0.66 -2.96 2.82; C8 0.48 -1.42 3.99; H9 1.46 -1.88 4.10; C10 0.08 -0.16 4.51; H11 0.71 0.51 5.09; C12 1.38 1.87 2.20; H13 0.86 1.94 3.18; C14 1.24 3.31 1.61; H15 -0.31 3.96 1.84; C16 2.41 4.04 2.14; H17 2.35 4.98 2.69; C18 3.46 3.05 2.32; H19 4.43 3.27 2.75; C20 2.88 1.72 2.27; H21 3.32 0.90 2.85; H22 1.69 -0.67 1.94; H23 -1.17 1.40 1.94; W(s) 1.92 -1.12 0.08; W(s) 1.03 1.54 0.05; W(s) -0.85 -1.13 0.00; W(s) -1.75 1.47 0.09; W(s) 0.01 4.14 0.06; W(s) 2.86 4.10 0.03; W(s) 3.80 1.51 0.14"}}, "notes": ["Whatever has over nine atoms other than H is in a wider cell than the rest. Each energy is taken against its own cell's clean slab."], "doubts": ["Some of these results are doubtful; see the notes after them."], "notes_on_the_results": {"doubts": ["WH2Cp2* has a ring that lies on the slab, and holds its W by only one carbon, so it's well on the way to splitting.", "WH2(cyclo[CCHCHCHCH])(Cp)* has a ring that lies on the slab, and holds its W by only one carbon, so it's well on the way to splitting.", "On PET-MAD the molecule broke as it landed in 16 of 112 tries, so it probably also has a faster way to split than this one."]}, "run_times": ["a search for a fragment's poses with the learned potential PET-MAD (123 atoms): 2,678 s on 16 vCPUs (Intel Xeon).", "a search for a step's saddles with the learned potential PET-MAD (123 atoms): 1,684 s on 16 vCPUs (AMD EPYC).", "rev-vdW-DF2 search for a saddle and its ends in our DFT code, with the learned potential PET-MAD choosing the steps, 2 runs (123 atoms): 2,228 to 3,921 s each on 16 vCPUs (AMD EPYC, Intel Xeon).", "rev-vdW-DF2 relaxation of a slab in our DFT code (100 atoms): 89 s on 16 vCPUs (AMD EPYC).", "rev-vdW-DF2 single point on a slab in our DFT code, with a search for lower electronic states, 3 runs (100 to 123 atoms): 66 to 1,211 s each on 16 vCPUs (AMD EPYC, Intel Xeon).", "r²SCAN+rVV10 single point on a slab in our DFT code, with a search for lower electronic states, 2 runs (100 to 123 atoms): 281 to 385 s each on 16 vCPUs (AMD EPYC).", "optB88-vdW single point on a slab in our DFT code, with a search for lower electronic states, 2 runs (100 to 123 atoms): 130 to 149 s each on 16 vCPUs (AMD EPYC).", "RPBE single point on a slab in our DFT code, with a search for lower electronic states, 2 runs (100 to 123 atoms): 159 to 349 s each on 16 vCPUs (Intel Xeon).", "searches for saddles and their ends with a learned potential, and not DFT (123 atoms): 23 s on one shared H100.", "rev-vdW-DF2 force constants of an adsorbate by finite differences in our DFT code, 4 runs (123 atoms): 1,059 to 3,578 s each on 16 vCPUs (AMD EPYC, Intel Xeon)."]}